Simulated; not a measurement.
{"formula": "Ba5Rh", "space_group": "Pmma", "property": "Bader charges", "method": {"name": "r²SCAN, with Bader's analysis of the density", "program": "our DFT code", "known_error": "In our tests on over 100 crystals, our DFT code's and VASP's mean charges of an element differed by 0.01 e in the median, and by about 0.3 e at most, in perchlorates, where our DFT code's match a calculation with all the electrons."}, "notes": ["Sites are numbered by element in the order of the structure's list, and are given only where an element's atoms differ by 0.05 e or more.", "A range is over the atoms of one site, which the magnetic order or its distortion makes unlike.", "A Bader charge is not an oxidation state: in a salt it's usually smaller, and in an alloy it also counts how the atoms share the space.", "Our own script averages the atoms' charges, and gives any maximum of the density on a bond between two like atoms of a non-metal or metalloid to those atoms.", "Electrons between the atoms, as in an electride, count as an atom's unless the density has a maximum there.", "The remaining notes are on the crystal's structure and ground state.", "r²SCAN can give a metal moments that are too large, or that the real one lacks, and can choose the wrong order."], "caution": "The crystal's structure or ground state is in some doubt; see the notes after the results.", "values": {"mean_charges_e": {"Ba": 0.4, "Rh": -1.99}, "charges_of_unlike_sites_e": {"Ba1": {"from": 0.11, "to": 0.18}, "Ba2": 0.18, "Ba3": 0.47, "Ba4": {"from": 0.55, "to": 0.65}}, "mean_basin_volumes_Å3": {"Ba": 52.3, "Rh": 43.8}}, "structure": {"cell": {"a": 12.42, "b": 4.587, "c": 10.715}, "sites": [["Ba", "2a", 0, 0, 0], ["Ba", "2e", 0.25, 0, 0.3738], ["Ba", "2f", 0.25, 0.5, 0.0245], ["Ba", "4j", 0.094, 0.5, 0.6931], ["Rh", "2e", 0.25, 0, 0.8376]], "relaxed_in": "r²SCAN", "starting_structure": "a calculated one from the Alexandria database"}, "ground_state": {"method": "r²SCAN", "program": "our DFT code", "energy_above_hull_meV_per_atom": 92, "magnetic_order": "ferrimagnetic"}, "notes_on_the_results": {"notes": ["The remaining notes are on the crystal's structure and ground state.", "Another structure of this formula, one built by analogy with a form of Ca₅Rh, in space group Pnma, lies 6 meV per atom below the crystal.", "In its magnetic order, a distortion strains the crystal by up to 0.3% and shifts atoms by up to 0.04 Å, which is averaged out in the structure that is given."]}, "run_times": {"this_property": ["Our DFT code, r²SCAN single point with Bader charges, with its SCF unconverged (24 atoms, 80 k-points, spin-polarised): 27 min on 16 vCPUs (Intel Xeon).", "Our DFT code, r²SCAN single point with Bader charges (24 atoms, 80 k-points, spin-polarised): 24 min on 32 vCPUs (Intel Xeon).", "Together these used 20 vCPU-hours."]}}